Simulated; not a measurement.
{"material": "Cu₃Au(111) on Al₂O₃(100) (β-gallia structure)", "family": "metal films on oxides and halides", "design": {"metal": "Cu3Au(111)", "substrate": "theta-Al2O3(100)"}, "interface": "Cu₃Au(111) on Al₂O₃(100) (β-gallia structure)", "metal_structure": "L1₂", "model": "A clean film on a clean face, at 0 K. It is strained to a common cell with at least six of its atoms to a layer, and never to a smaller one or a multiple of that, even where the two lattices match, so it usually meets the face at many different sites. The work of adhesion is the work to part them, or twice the metal's surface energy if that is less. The contact angle follows from it by the Young–Dupré equation.", "method": "r²SCAN+rVV10 with PAW at 450 eV, in the DFT code. The learned potential PET-MAD searched for the face's reconstruction and the film's placing, and DFT relaxed the lowest that it found, with the ceramic's lower half held and the film's outer layers rigid. There is no dipole correction. Each material's crystal and surface energy, and an insulator's band edges, were calculated once beforehand, and aren't among this design's timed runs.", "check_against_measurements": {"summary": "The work of adhesion was compared with published wetting, mostly read at second hand (Harding 1970, Ogino 1973, Li 1992, Gladkikh 2015, and others). Nearly all is of liquid drops, whose works were divided by 0.78, the median ratio of the liquids' measured tensions to the calculated surface energies. On 46 pairs, changes were 0.73 J/m² off, against 0.84 for predicting none, but changes of substrate alone were no better than predicting none, and Fe, Co and Ni on silica came out about 1 J/m² too low. So the least change is supported only for a change of metal. A single contact angle, fitted to all pairs, does better, at 0.60. Pairs that reacted in the laboratory were left out, though some are allowed here, such as Ti on MgO. The angle was not scored, and the height and the barrier are unchecked. Three pairs that were found later, on Y₂O₃ and BaTiO₃, were missed by 0.4 to 0.6 J/m², and leave those figures nearly as they are. Only 16 of the listed crystals were compared, so the rest are unchecked, as are films of Sb, Bi and compounds.", "properties": {"work of adhesion": {"bar": "missed, with an error in a change of 0.73 J/m² where at most 0.45 was allowed, and 73% of signs right where 80% were needed", "least_change_taken_as_resolved": "0.8 J/m²"}}, "failed": {"a work of adhesion's change between two substrates": "an error in a change of 0.68 J/m², against a bar of 0.45 and 0.60 for predicting no change"}}, "warnings": ["The film is perfectly ordered, and none of its elements is let gather at a face. Its contact angle is only formal."], "work_of_adhesion_J_per_m2": 0.58, "work_to_part_J_per_m2": 0.58, "work_to_part_before_sides_relax_J_per_m2": 0.65, "work_to_part_by_PET_MAD_J_per_m2": 0.22, "given_back_as_sides_relax_J_per_m2": {"film": 0.03, "ceramic": 0.04}, "contact_angle_degrees": 130, "metal_surface_energy_J_per_m2": 1.63, "ceramic_surface_energy_mean_of_both_faces_J_per_m2": 1.01, "first_layer_above_highest_ceramic_atom_angstrom": 2.63, "first_layer_to_nearest_ceramic_atom": {"Au–O": {"least_angstrom": 3.09, "mean_angstrom": 3.11, "film_atoms": 2, "film_atoms_near_the_least": 2, "near_means_within_angstrom": 0.35}, "Au–Al": {"least_angstrom": 2.88, "mean_angstrom": 3.23, "film_atoms": 2, "film_atoms_near_the_least": 1, "near_means_within_angstrom": 0.35}, "Cu–O": {"least_angstrom": 2.51, "mean_angstrom": 2.94, "film_atoms": 6, "film_atoms_near_the_least": 2, "near_means_within_angstrom": 0.35}, "Cu–Al": {"least_angstrom": 3.11, "mean_angstrom": 3.36, "film_atoms": 6, "film_atoms_near_the_least": 4, "near_means_within_angstrom": 0.35}}, "in_the_top_angstrom_of_a_cell_of_the_bare_face": "2 O and 2 Al", "area_angstrom2": 48.9, "film_principal_strains": [0.0678, -0.0426], "angle_as_laid_between_film_shortest_in_plane_bond_and_face_shortest_repeat_degrees": 32.8, "k_mesh": [5, 3, 1], "electron_barrier_with_HSE06_edges_eV": 2.95, "ceramic_HSE06_gap_on_its_mesh_eV": 6.62, "barrier_range_over_the_middle_atoms_eV": 0.23, "barrier_definition": "The bulk's HSE06 conduction edge, lined up on the electrostatic potential at the slab's middle atoms, less the slab's r²SCAN+rVV10 Fermi level. The range is the span of those atoms' line-ups. That span is between single sites of a thin, relaxed slab, and isn't the mean's error. In 173 test designs the innermost atoms alone moved the mean by at most about 0.25 eV.", "bulk_HSE06_and_r2SCAN_edges_seconds_on_16_CPUs": 48, "crystals": ["Al₂O₃ is indexed in C2/m, with a = 11.780 Å, b = 2.905 Å, c = 5.611 Å, β = 104.1°, as DFT relaxed it. It started from the Crystallography Open Database's entry 1200005, which PET-MAD relaxed first.", "Cu₃Au is indexed in Pm-3m, with a = 3.716 Å, as DFT relaxed it. It started from the Crystallography Open Database's entry 9013496, which PET-MAD relaxed first."], "structure_relaxed_by_PET_MAD": {"cell_angstrom": [[0.0, 5.611, 0.0], [-8.714, 0.0, 0.0], [0.0, 0.0, 29.685]], "elements": ["O", "O", "O", "O", "O", "O", "Al", "Al", "Al", "Al", "Al", "Al", "O", "O", "O", "O", "O", "O", "Al", "Al", "Al", "Al", "Al", "Al", "O", "O", "O", "O", "O", "O", "O", "O", "O", "O", "O", "O", "Al", "Al", "Al", "Al", "Al", "Al", "O", "O", "O", "O", "O", "O", "Al", "Al", "Al", "Al", "Al", "Al", "O", "O", "O", "O", "O", "O", "Cu", "Cu", "Cu", "Cu", "Cu", "Cu", "Au", "Au", "Cu", "Cu", "Cu", "Cu", "Cu", "Cu", "Au", "Au", "Cu", "Cu", "Cu", "Cu", "Cu", "Cu", "Au", "Au", "Cu", "Cu", "Cu", "Cu", "Cu", "Cu", "Au", "Au"], "positions_angstrom": [[-5.81, 2.686, 5.5], [-2.905, 2.686, 5.5], [0.0, 2.686, 5.5], [-5.81, 0.238, 5.529], [-2.905, 0.238, 5.529], [0.0, 0.238, 5.529], [-4.357, 1.467, 5.748], [-1.452, 1.467, 5.748], [-7.262, 1.467, 5.748], [-5.81, 4.261, 6.349], [-2.905, 4.261, 6.349], [-0.0, 4.261, 6.349], [-4.357, 4.24, 7.364], [-1.453, 4.24, 7.364], [-7.262, 4.24, 7.364], [-4.357, 1.496, 7.562], [-1.453, 1.496, 7.562], [-7.262, 1.496, 7.562], [-5.81, 1.459, 8.522], [-2.905, 1.459, 8.522], [-0.0, 1.459, 8.522], [-4.357, 4.338, 9.262], [-1.452, 4.338, 9.262], [-7.262, 4.338, 9.262], [-5.81, 5.516, 9.298], [-2.905, 5.516, 9.298], [0.0, 5.516, 9.298], [-5.81, 2.982, 9.436], [-2.905, 2.982, 9.436], [0.0, 2.982, 9.436], [-4.363, 4.166, 11.202], [-1.442, 4.17, 11.211], [-7.265, 4.17, 11.208], [-4.364, 1.657, 11.326], [-1.443, 1.655, 11.337], [-7.264, 1.653, 11.328], [-5.814, 2.827, 11.369], [-2.905, 2.824, 11.365], [0.004, 2.829, 11.37], [-4.362, 0.094, 12.091], [-1.436, 0.094, 12.115], [-7.27, 0.094, 12.108], [-5.816, 0.06, 13.085], [-2.906, 0.058, 13.065], [0.012, 0.063, 13.124], [-5.821, 2.924, 13.285], [-2.911, 2.925, 13.258], [0.019, 2.925, 13.289], [-4.356, 2.902, 14.257], [-1.457, 2.903, 14.243], [-7.258, 2.906, 14.296], [-5.792, 0.09, 14.904], [-2.906, 0.088, 14.884], [-0.016, 0.09, 14.978], [-4.35, 1.317, 15.078], [-1.477, 1.33, 15.077], [-7.242, 1.334, 15.17], [-4.35, 4.473, 15.109], [-1.475, 4.462, 15.108], [-7.243, 4.468, 15.195], [-2.818, 7.095, 17.852], [-7.161, 4.335, 17.637], [-4.945, 5.786, 17.884], [-9.283, 2.977, 17.903], [-2.823, 4.47, 17.851], [-7.162, 7.211, 17.631], [-4.958, 2.972, 17.771], [-9.315, 5.782, 17.781], [-4.451, 4.366, 19.936], [-8.788, 7.183, 19.925], [-6.662, 2.985, 19.816], [-2.245, 5.791, 19.943], [-4.451, 7.216, 19.94], [-8.791, 4.4, 19.929], [-6.627, 5.789, 19.867], [-2.257, 2.984, 19.917], [-6.01, 7.197, 22.04], [-10.367, 4.391, 22.04], [-3.831, 2.988, 22.04], [-8.188, 5.794, 22.04], [-6.01, 4.391, 22.04], [-10.367, 7.197, 22.04], [-3.831, 5.794, 22.04], [-8.188, 2.988, 22.04], [-3.105, 7.197, 24.185], [-7.462, 4.391, 24.185], [-5.283, 5.794, 24.185], [-9.641, 2.988, 24.185], [-3.105, 4.391, 24.185], [-7.462, 7.197, 24.185], [-5.283, 2.988, 24.185], [-9.641, 5.794, 24.185]]}, "structure_relaxed_by_DFT": {"cell_angstrom": [[0.0, 5.611, 0.0], [-8.714, 0.0, 0.0], [0.0, 0.0, 29.685]], "elements": ["O", "O", "O", "O", "O", "O", "Al", "Al", "Al", "Al", "Al", "Al", "O", "O", "O", "O", "O", "O", "Al", "Al", "Al", "Al", "Al", "Al", "O", "O", "O", "O", "O", "O", "O", "O", "O", "O", "O", "O", "Al", "Al", "Al", "Al", "Al", "Al", "O", "O", "O", "O", "O", "O", "Al", "Al", "Al", "Al", "Al", "Al", "O", "O", "O", "O", "O", "O", "Cu", "Cu", "Cu", "Cu", "Cu", "Cu", "Au", "Au", "Cu", "Cu", "Cu", "Cu", "Cu", "Cu", "Au", "Au", "Cu", "Cu", "Cu", "Cu", "Cu", "Cu", "Au", "Au", "Cu", "Cu", "Cu", "Cu", "Cu", "Cu", "Au", "Au"], "positions_angstrom": [[-5.81, 2.686, 5.5], [-2.905, 2.686, 5.5], [0.0, 2.686, 5.5], [-5.81, 0.238, 5.529], [-2.905, 0.238, 5.529], [0.0, 0.238, 5.529], [-4.357, 1.467, 5.748], [-1.452, 1.467, 5.748], [-7.262, 1.467, 5.748], [-5.81, 4.261, 6.349], [-2.905, 4.261, 6.349], [-0.0, 4.261, 6.349], [-4.357, 4.24, 7.364], [-1.453, 4.24, 7.364], [-7.262, 4.24, 7.364], [-4.357, 1.496, 7.562], [-1.453, 1.496, 7.562], [-7.262, 1.496, 7.562], [-5.81, 1.459, 8.522], [-2.905, 1.459, 8.522], [-0.0, 1.459, 8.522], [-4.357, 4.338, 9.262], [-1.452, 4.338, 9.262], [-7.262, 4.338, 9.262], [-5.81, 5.516, 9.298], [-2.905, 5.516, 9.298], [0.0, 5.516, 9.298], [-5.81, 2.982, 9.436], [-2.905, 2.982, 9.436], [0.0, 2.982, 9.436], [-4.364, 4.164, 11.191], [-1.448, 4.167, 11.198], [-7.267, 4.166, 11.194], [-4.366, 1.649, 11.307], [-1.449, 1.648, 11.319], [-7.269, 1.647, 11.309], [-5.817, 2.82, 11.376], [-2.909, 2.818, 11.372], [-0.001, 2.822, 11.378], [-4.366, 0.091, 12.091], [-1.447, 0.091, 12.114], [-7.276, 0.092, 12.101], [-5.822, 0.058, 13.066], [-2.915, 0.056, 13.057], [0.004, 0.058, 13.101], [-5.826, 2.919, 13.26], [-2.917, 2.919, 13.24], [0.008, 2.92, 13.266], [-4.364, 2.899, 14.246], [-1.464, 2.9, 14.237], [-7.264, 2.902, 14.28], [-5.806, 0.087, 14.888], [-2.915, 0.085, 14.886], [-0.023, 0.088, 14.956], [-4.364, 1.314, 15.056], [-1.48, 1.324, 15.051], [-7.254, 1.326, 15.126], [-4.365, 4.472, 15.082], [-1.479, 4.461, 15.086], [-7.254, 4.466, 15.158], [-2.819, 7.083, 17.842], [-7.168, 4.319, 17.662], [-4.939, 5.784, 17.869], [-9.294, 2.975, 17.882], [-2.817, 4.475, 17.844], [-7.165, 7.231, 17.675], [-4.954, 2.975, 17.771], [-9.306, 5.782, 17.777], [-4.428, 4.368, 19.914], [-8.772, 7.184, 19.906], [-6.628, 2.976, 19.826], [-2.225, 5.782, 19.925], [-4.432, 7.197, 19.914], [-8.774, 4.38, 19.904], [-6.612, 5.777, 19.85], [-2.249, 2.974, 19.888], [-5.99, 7.186, 21.996], [-10.347, 4.38, 21.996], [-3.812, 2.978, 21.996], [-8.169, 5.783, 21.996], [-5.99, 4.38, 21.996], [-10.347, 7.186, 21.996], [-3.812, 5.783, 21.996], [-8.169, 2.978, 21.996], [-3.085, 7.186, 24.142], [-7.443, 4.38, 24.142], [-5.264, 5.783, 24.142], [-9.621, 2.978, 24.142], [-3.085, 4.38, 24.142], [-7.443, 7.186, 24.142], [-5.264, 2.978, 24.142], [-9.621, 5.783, 24.142]]}, "run_times": ["search of a film's placings with PET-MAD (92 atoms): 73 s on 16 vCPUs (AMD EPYC).", "r²SCAN+rVV10 relaxation of a slab, 5 runs (32 to 92 atoms): 49 to 321 s each on 16 vCPUs (AMD EPYC, Intel Xeon).", "r²SCAN+rVV10 levels of a slab (92 atoms): 61 s on 16 vCPUs (AMD EPYC)."]}